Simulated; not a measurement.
{"formula": "Hf6Sn2B", "space_group": "P-62m", "property": "optical response and colour of a metal", "method": {"name": "r²SCAN", "program": "dft", "known_error": "In our tests on 21 metals, its reflectance near 633 nm missed the measured one by 4 percentage points in the median, but by 19 to 28 in copper, TiN and AuAl₂, and in an earlier test by 38 in VN."}, "notes": ["The spectrum is that of independent particles, without local fields or spin–orbit coupling. The free electrons' damping isn't calculated, but taken as 0.1 eV. The transitions between bands are smeared by 0.1 eV, and their lifetimes, which would smooth peaks and dips, are left out.", "A reflectance is a flat surface's at normal incidence, and the colour is that of its mirror reflection in daylight. They and ε are means over polarisations. The film is free-standing and has that mean ε, and the sunlight is AM1.5G. The sphere is far smaller than the wavelength, and a value for a range is a mean over photon energy. The dip is the lowest clear local minimum from 390 to 750 nm, and its place is only rough.", "The lowest plasmon is taken as the first energy at which ε₁ rises through zero with an ε₂ under 2, or under 5 if that zero is sharp. The strongest peak of energy loss can lie far higher. Over 8 eV ε₁ often grazes zero, so the plasmon can be many eV wide, and another zero could have counted. Its energy hasn't been tested against measurement."], "values": {"unscreened_plasma_energy_of_free_electrons_eV": 3.15, "least_unscreened_plasma_energy_over_polarisations_eV": 1.99, "polarisation_of_plasmon_and_onset": "along c", "lowest_plasmon_eV": 17.64, "interband_onset_eV": null, "reflectance_percent": {"450 nm": 44, "550 nm": 56, "633 nm": 55, "650 nm": 56}, "permittivity_at_633_nm": {"ε1": 2.1, "ε2": 24}, "dip_in_reflectance": {"wavelength_nm": 420, "reflectance_percent": 37}, "interband_ε2": {"0.5 eV": 29, "0.75 eV": 27, "1 eV": 23, "1.25 eV": 24, "1.5 eV": 26, "2 eV": 23, "3 eV": 11, "5 eV": 7.4}, "colour_CIELAB": {"L*": 79, "a*": -3, "b*": 11, "C*": 12}, "sunlight_absorbed_by_an_opaque_piece_percent": 47, "daylight_through_a_10_nm_film_percent": 23, "width_of_hyperbolic_range_eV": 0.0, "absorption_of_a_small_sphere_in_water_um2_per_um3": {"400 to 700 nm": 16, "700 to 1350 nm": 4.2}, "mean_interband_ε2_from_800_to_2500_nm": 26}, "structure": {"cell": {"a": 7.551, "c": 3.63}, "sites": [["Hf", "3f", 0.3894, 0, 0], ["Hf", "3g", 0.7698, 0, 0.5], ["B", "1a", 0, 0, 0], ["Sn", "2d", "1/3", "2/3", 0.5]], "relaxed_in": "r²SCAN", "starting_structure": "a guess, made by putting other elements into a known structure and scaling its cell"}, "ground_state": {"method": "r²SCAN", "program": "dft", "energy_above_hull_meV_per_atom": 0, "magnetic_order": "none"}, "notes_on_the_results": {"notes": ["The free electrons' plasma energy is 3.15 eV (2.0 across c and 4.7 along c). The plasmon is given for light polarised along c, where the crystal conducts best. That polarisation's ε₁ first rises through zero at 0.95 eV, but with an ε₂ of 12 that is too damped to count as a plasmon. The lowest zero that is sharp, or has little loss, is the plasmon at 17.64 eV.", "Up to 8 eV, the mean ε₂ of the transitions between bands has local peaks of 28 at 0.6 eV, 28 at 1.7 eV, 16 at 3.5 eV and 9.7 at 5.5 eV. For light polarised along c, the ε₂ of the transitions between bands is already over 1 at 0.3 eV, the lowest energy that is looked at, so no onset is given. A clear window, in which it stays under 1 just above the plasmon, is looked for only where the plasmon lies under 5 eV.", "At 633 nm, depending on the polarisation, it reflects 57% across c and 52% along c, a contrast of 5 points.", "Between 0.5 and 5 eV, a small sphere of it in water absorbs with its most prominent peak at 4.88 eV, where its cross-section for each volume is 55 μm² per μm³ and ε is −0.49 + 8.1i for the polarisation that absorbs most. The sphere's plasmon needs ε₁ near −3.5 and a small ε₂.", "From 3.60 eV to 4.29 eV, ε₁ is negative for one polarisation and positive for another, and that is the widest of several such stretches. But to count as hyperbolic it has to be larger in size than ε₂ in both, and no such range is 0.05 eV wide. Within that stretch it comes nearest at 3.76 eV, where ε is −1.1 + 14i across c and 0.80 + 9.6i along c."]}, "run_times": {"this_property": ["r²SCAN single point with independent-particle optics (9 atoms, 432 k-points, 177 bands, k·p interpolation between the k-points): 2.2 min on 4 vCPUs (AMD EPYC)."]}}